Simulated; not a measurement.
{"material": "amorphous Ti₀.₈Hf₀.₂O₂ on monolayer WS₂", "family": "amorphous insulators on monolayer channels", "design": {"channel": "WS2", "host": "Ti", "guest": "Hf", "share": 0.2, "nitrogen": 0}, "what": "one cell of amorphous Ti₀.₈Hf₀.₂O₂", "formula": "Hf7Ti28O70", "method": "Quenched from the melt with the learned potential PET-MAD, which also gave the vibrations, and relaxed with its cell in r²SCAN (our DFT code). The gap with vibrations is from one snapshot, so its difference from the gap at rest is noisy. A gap is at Γ. It passes over one filled level for every 20 anions, and up to as many empty ones that are spread over fewer than ten atoms. Our DFT code is version 0.2.0, and VASP is version 6.6.1, in our patched build r10. PET-MAD gives forces in two ways, as the gradient of its energy and by a quicker direct prediction, which needn't agree with it. This cell was quenched with the gradient, and the glasses in the method's own check against measurements with the direct forces. The optical permittivity is from r²SCAN in VASP.", "check_against_measurements": {"summary": "This method failed its check, against 20 barriers for holes by photoemission on MoS₂ and WS₂ of one or more layers. A change of insulator was 1.31 eV off (root mean square), where 0.5 was allowed and predicting no change gives 1.28. The values were 1.0 eV off, and the worst, one each of TiO₂ and ZnO, 2.5 eV. Three changes of channel on silica were 0.95 eV off, against 0.57. Six conduction edges by internal photoemission were from 0.4 eV too low to 1.4 eV too high. These figures are from before hydrogen was tethered to the anions in the melt. The channel's gap, which the barrier for electrons subtracts, is unchecked, as are the density, the permittivity and the bonds.", "properties": {}}, "caveats": ["By our own rule, a cell is partly crystallised if its cations' strongest Bragg peak is over half a perfect crystal's. Glassy ones have 0.15 to 0.4 of it, and some lie between.", "The hybrid's gaps of these glasses can miss those of real films by about 2 eV either way. Silica's is 9.9 eV against a measured 8.9 (Afanas'ev and Stesmans, 2000)."], "quench_ps": 14.1, "partly_crystallised": false, "density_g_cm3": 4.276, "optical_permittivity_zz": 4.386, "gap_ev": {"r2scan": 3.332, "hse06": 4.52, "dielectric_dependent_pbe0": 5.075, "dielectric_dependent_pbe0_with_vibrations": 4.728}, "cations": {"Hf": {"anions_around": 6.286, "median_bond_angstrom": 2.088}, "Ti": {"anions_around": 5.25, "median_bond_angstrom": 1.909}}, "largest_force_left_ev_angstrom": 0.053, "structure_from_learned_potential": {"lattice_angstrom": [[11.304, 0.0, 0.0], [0.0, 11.304, 0.0], [0.0, 0.0, 11.304]], "sites_fractional": [["Ti", 0.2674, 0.0782, 0.7533], ["O", 0.8995, 0.3431, 0.9423], ["Ti", 0.093, 0.9771, 0.9085], ["Ti", 0.4594, 0.9715, 0.5819], ["Hf", 0.0634, 0.5718, 0.6383], ["O", 0.1144, 0.0756, 0.039], ["O", 0.527, 0.8117, 0.9884], ["Ti", 0.2545, 0.772, 0.7132], ["Ti", 0.7186, 0.7516, 0.3369], ["O", 0.1949, 0.6841, 0.5759], ["Ti", 0.1917, 0.4305, 0.0729], ["O", 0.7467, 0.3781, 0.3865], ["O", 0.5371, 0.9382, 0.2045], ["O", 0.769, 0.8367, 0.7098], ["O", 0.1147, 0.1181, 0.7849], ["O", 0.9934, 0.3221, 0.3418], ["O", 0.9852, 0.4863, 0.4878], ["Ti", 0.8757, 0.3872, 0.7885], ["O", 0.6247, 0.3514, 0.6031], ["O", 0.2266, 0.2564, 0.1669], ["O", 0.7416, 0.0799, 0.8335], ["Ti", 0.2824, 0.6393, 0.2499], ["O", 0.4298, 0.4077, 0.6883], ["Hf", 0.7468, 0.7069, 0.005], ["Hf", 0.4022, 0.3544, 0.8642], ["O", 0.282, 0.0101, 0.9075], ["Ti", 0.7994, 0.735, 0.5867], ["O", 0.3159, 0.0411, 0.597], ["O", 0.3445, 0.2151, 0.7449], ["O", 0.3335, 0.7255, 0.1291], ["O", 0.914, 0.2684, 0.685], ["O", 0.5317, 0.0329, 0.9623], ["O", 0.5022, 0.3748, 0.027], ["O", 0.5315, 0.9151, 0.7411], ["Hf", 0.8335, 0.1644, 0.003], ["O", 0.2967, 0.9198, 0.3585], ["O", 0.9063, 0.5033, 0.2035], ["Ti", 0.1832, 0.0503, 0.4208], ["Hf", 0.5434, 0.1955, 0.0528], ["O", 0.3155, 0.1372, 0.3642], ["O", 0.9414, 0.0499, 0.914], ["O", 0.3289, 0.9893, 0.1357], ["Ti", 0.4711, 0.6804, 0.5109], ["Ti", 0.0991, 0.345, 0.4891], ["O", 0.1192, 0.9098, 0.4845], ["Ti", 0.5292, 0.7644, 0.812], ["O", 0.9187, 0.0105, 0.6761], ["O", 0.7185, 0.5975, 0.6269], ["Ti", 0.6297, 0.9308, 0.0764], ["O", 0.9475, 0.7008, 0.6002], ["O", 0.4999, 0.6612, 0.6827], ["O", 0.6984, 0.2834, 0.0142], ["O", 0.3696, 0.2076, 0.9837], ["Ti", 0.2169, 0.7937, 0.4412], ["Ti", 0.8438, 0.9344, 0.8129], ["O", 0.785, 0.6112, 0.3683], ["O", 0.7195, 0.4276, 0.7984], ["O", 0.0988, 0.5667, 0.0359], ["O", 0.2833, 0.4802, 0.2022], ["O", 0.9152, 0.6579, 0.9897], ["Ti", 0.0668, 0.7101, 0.9293], ["O", 0.0974, 0.171, 0.5294], ["O", 0.3615, 0.6688, 0.3879], ["O", 0.7013, 0.0774, 0.0945], ["Ti", 0.6437, 0.4294, 0.9531], ["Ti", 0.2652, 0.1206, 0.0678], ["O", 0.5078, 0.9937, 0.4347], ["O", 0.7592, 0.8805, 0.9568], ["O", 0.184, 0.9045, 0.7422], ["O", 0.542, 0.1086, 0.6444], ["O", 0.6585, 0.6816, 0.8573], ["Ti", 0.4855, 0.2696, 0.623], ["O", 0.5838, 0.7531, 0.4339], ["Ti", 0.5953, 0.5056, 0.6874], ["Hf", 0.3513, 0.8546, 0.0127], ["O", 0.912, 0.1802, 0.154], ["Ti", 0.0441, 0.2301, 0.2206], ["O", 0.1607, 0.8276, 0.9899], ["Ti", 0.0022, 0.1377, 0.6631], ["O", 0.5062, 0.4129, 0.2927], ["O", 0.3712, 0.8163, 0.5783], ["O", 0.2513, 0.414, 0.9298], ["Ti", 0.5865, 0.078, 0.8069], ["O", 0.4643, 0.2816, 0.463], ["O", 0.5508, 0.2331, 0.8395], ["Ti", 0.4211, 0.0168, 0.2966], ["O", 0.3596, 0.7677, 0.8448], ["O", 0.7111, 0.7831, 0.1661], ["O", 0.1417, 0.4114, 0.6264], ["O", 0.1428, 0.6645, 0.7925], ["O", 0.2293, 0.3626, 0.4071], ["O", 0.7401, 0.5257, 0.0383], ["O", 0.5319, 0.5287, 0.5078], ["Hf", 0.3601, 0.3071, 0.3006], ["O", 0.4672, 0.1744, 0.2116], ["O", 0.9598, 0.5167, 0.7749], ["Ti", 0.8738, 0.4681, 0.3633], ["O", 0.9832, 0.8432, 0.8629], ["O", 0.0476, 0.3633, 0.1003], ["O", 0.1539, 0.7102, 0.3148], ["Ti", 0.5878, 0.3982, 0.4263], ["O", 0.525, 0.4951, 0.8525], ["O", 0.0928, 0.0935, 0.3008], ["Ti", 0.9367, 0.4896, 0.0548], ["O", 0.798, 0.8305, 0.4432]]}, "structure_after_r2scan": {"lattice_angstrom": [[11.696, 0.112, 0.044], [0.112, 11.115, 0.124], [0.044, 0.124, 11.083]], "sites_fractional": [["Ti", 0.264, 0.0874, 0.7513], ["O", 0.8934, 0.3351, 0.9429], ["Ti", 0.0897, 0.9838, 0.9095], ["Ti", 0.4556, 0.9675, 0.5873], ["Hf", 0.0614, 0.5711, 0.6426], ["O", 0.1168, 0.086, 0.0366], ["O", 0.5179, 0.8167, 0.9878], ["Ti", 0.2498, 0.7705, 0.7174], ["Ti", 0.7145, 0.7473, 0.338], ["O", 0.1927, 0.6803, 0.5803], ["Ti", 0.1917, 0.4287, 0.0733], ["O", 0.7477, 0.3723, 0.3847], ["O", 0.5313, 0.936, 0.2048], ["O", 0.7756, 0.8393, 0.716], ["O", 0.1117, 0.124, 0.7845], ["O", 0.9967, 0.3171, 0.3388], ["O", 0.9833, 0.4856, 0.4872], ["Ti", 0.8724, 0.3842, 0.7868], ["O", 0.623, 0.3466, 0.6015], ["O", 0.2272, 0.2593, 0.1653], ["O", 0.7416, 0.0847, 0.8307], ["Ti", 0.2841, 0.6346, 0.252], ["O", 0.4301, 0.4163, 0.6834], ["Hf", 0.7553, 0.7041, 0.0064], ["Hf", 0.4059, 0.363, 0.8644], ["O", 0.2832, 0.0164, 0.9059], ["Ti", 0.8046, 0.7369, 0.5921], ["O", 0.3161, 0.0411, 0.5997], ["O", 0.342, 0.2226, 0.747], ["O", 0.3345, 0.7229, 0.1291], ["O", 0.9147, 0.2718, 0.6759], ["O", 0.5366, 0.0375, 0.96], ["O", 0.5045, 0.3795, 0.0255], ["O", 0.5328, 0.9095, 0.7434], ["Hf", 0.826, 0.1611, 0.0092], ["O", 0.2983, 0.9163, 0.3593], ["O", 0.9084, 0.4972, 0.2013], ["Ti", 0.1858, 0.0488, 0.4197], ["Hf", 0.5426, 0.1975, 0.0554], ["O", 0.3139, 0.138, 0.3652], ["O", 0.9394, 0.0547, 0.9192], ["O", 0.3281, 0.9916, 0.135], ["Ti", 0.4721, 0.6796, 0.5083], ["Ti", 0.1003, 0.3475, 0.4856], ["O", 0.1245, 0.9089, 0.4887], ["Ti", 0.5276, 0.7585, 0.8183], ["O", 0.9237, 0.0112, 0.6765], ["O", 0.724, 0.5976, 0.6255], ["Ti", 0.6259, 0.9277, 0.0784], ["O", 0.9497, 0.7029, 0.6001], ["O", 0.5116, 0.6636, 0.677], ["O", 0.693, 0.2822, 0.0123], ["O", 0.3756, 0.2122, 0.9857], ["Ti", 0.2196, 0.7898, 0.4438], ["Ti", 0.8454, 0.9395, 0.8165], ["O", 0.7849, 0.6062, 0.3652], ["O", 0.7197, 0.4255, 0.7964], ["O", 0.0986, 0.5675, 0.0418], ["O", 0.2867, 0.4761, 0.1995], ["O", 0.9183, 0.6564, 0.9906], ["Ti", 0.0678, 0.7138, 0.9372], ["O", 0.1017, 0.1702, 0.5266], ["O", 0.3597, 0.662, 0.3915], ["O", 0.695, 0.0744, 0.1014], ["Ti", 0.6442, 0.4338, 0.952], ["Ti", 0.2662, 0.1251, 0.0637], ["O", 0.502, 0.991, 0.4373], ["O", 0.7589, 0.8826, 0.9597], ["O", 0.1811, 0.9067, 0.7467], ["O", 0.534, 0.1061, 0.6433], ["O", 0.6594, 0.6834, 0.8642], ["Ti", 0.4842, 0.2739, 0.6249], ["O", 0.5768, 0.7537, 0.4225], ["Ti", 0.6024, 0.5059, 0.6814], ["Hf", 0.347, 0.8549, 0.0104], ["O", 0.9097, 0.1755, 0.1576], ["Ti", 0.0427, 0.2238, 0.2133], ["O", 0.1608, 0.8332, 0.9928], ["Ti", 0.0038, 0.1393, 0.6597], ["O", 0.5072, 0.4124, 0.2868], ["O", 0.3654, 0.8116, 0.5808], ["O", 0.2573, 0.4231, 0.9302], ["Ti", 0.5895, 0.0806, 0.8043], ["O", 0.4616, 0.2847, 0.462], ["O", 0.5482, 0.2377, 0.8311], ["Ti", 0.4183, 0.0165, 0.2978], ["O", 0.3581, 0.7619, 0.8441], ["O", 0.7061, 0.78, 0.1658], ["O", 0.1367, 0.4074, 0.6288], ["O", 0.1381, 0.6637, 0.7983], ["O", 0.2285, 0.3689, 0.4062], ["O", 0.7459, 0.5211, 0.0372], ["O", 0.5426, 0.5294, 0.5001], ["Hf", 0.3602, 0.3107, 0.3012], ["O", 0.4665, 0.1751, 0.2162], ["O", 0.9574, 0.5129, 0.7799], ["Ti", 0.8737, 0.4603, 0.3642], ["O", 0.9838, 0.8481, 0.8707], ["O", 0.05, 0.3564, 0.0893], ["O", 0.1589, 0.7075, 0.3159], ["Ti", 0.5903, 0.3934, 0.4194], ["O", 0.5293, 0.5013, 0.8467], ["O", 0.099, 0.0869, 0.2949], ["Ti", 0.9393, 0.4842, 0.0502], ["O", 0.7878, 0.829, 0.4463]]}, "run_times": ["r²SCAN and HSE06 on the channel in our DFT code, 2 runs (3 to 12 atoms): 22 to 28 s each on 16 vCPUs (AMD EPYC, Intel Xeon).", "melt and quench of the film with PET-MAD, 16 runs (132 atoms): 1,575 to 3,360 s each on 4 vCPUs (AMD EPYC).", "relaxation of the sheet on the film with PET-MAD and D3, 16 runs (168 atoms): 406 to 713 s each on 4 vCPUs (AMD EPYC).", "r²SCAN+rVV10 relaxation of the stack in our DFT code, 16 runs (168 atoms): 66 to 275 s each on 16 vCPUs (AMD EPYC, Intel Xeon).", "melt, quench and vibrations of the glass with PET-MAD, on its energy's gradient, 6 runs (105 atoms): 3,963 to 4,126 s each on 4 vCPUs (AMD EPYC).", "r²SCAN relaxation of the glass in our DFT code, 6 runs (105 atoms): 159 to 551 s each on 16 vCPUs (AMD EPYC, Intel Xeon).", "levels of the glass in our DFT code, once with HSE06 and twice with dielectric-dependent PBE0, 6 runs (105 atoms): 315 to 553 s each on 16 vCPUs (AMD EPYC, Intel Xeon)."]}